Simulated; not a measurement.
{"formula": "Sr2MgPd2Zn", "space_group": "Ibam", "property": "optical response and colour of a metal", "method": {"name": "r²SCAN", "program": "dft", "known_error": "In our tests on 21 metals, its reflectance near 633 nm missed the measured one by 4 percentage points in the median, but by 19 to 28 in copper, TiN and AuAl₂, and in an earlier test by 38 in VN."}, "notes": ["The spectrum is that of independent particles, without local fields or spin–orbit coupling. The free electrons' damping isn't calculated, but taken as 0.1 eV. The transitions between bands are smeared by 0.1 eV, and their lifetimes, which would smooth peaks and dips, are left out.", "A reflectance is a flat surface's at normal incidence, and the colour is that of its mirror reflection in daylight. They and ε are means over polarisations. The film is free-standing and has that mean ε, and the sunlight is AM1.5G. The sphere is far smaller than the wavelength, and a value for a range is a mean over photon energy.", "The lowest plasmon is taken as the first energy at which ε₁ rises through zero with an ε₂ under 2, or under 5 if that zero is sharp. The strongest peak of energy loss can lie far higher."], "structure": {"cell": {"a": 6.146, "b": 15.36, "c": 6.222}, "sites": [["Sr", "8j", 0.2449, 0.3313, 0], ["Mg", "4a", 0, 0, 0.25], ["Pd", "8j", 0.2402, 0.5991, 0], ["Zn", "4b", 0.5, 0, 0.25]], "relaxed_in": "r²SCAN", "starting_structure": "a calculated one from the Alexandria database"}, "values": {"unscreened_plasma_energy_of_free_electrons_eV": 3.36, "least_unscreened_plasma_energy_over_polarisations_eV": 2.21, "polarisation_of_plasmon_and_onset": "along a", "lowest_plasmon_eV": 6.39, "interband_onset_eV": null, "reflectance_percent": {"450 nm": 47, "550 nm": 63, "633 nm": 69, "650 nm": 71}, "permittivity_at_633_nm": {"ε1": -10, "ε2": 10}, "interband_ε2": {"0.5 eV": 69, "0.75 eV": 37, "1 eV": 34, "1.25 eV": 34, "1.5 eV": 23, "2 eV": 9.4, "3 eV": 7.3, "5 eV": 2.5}, "plasmonic_quality_−ε1/ε2_at_633_nm": 1.0, "colour_CIELAB": {"L*": 83, "a*": -1, "b*": 12, "C*": 12}, "sunlight_absorbed_by_an_opaque_piece_percent": 34, "daylight_through_a_10_nm_film_percent": 40, "width_of_hyperbolic_range_eV": 0.0, "absorption_of_a_small_sphere_in_water_um2_per_um3": {"400 to 700 nm": 31, "700 to 1350 nm": 4.4}, "mean_interband_ε2_from_800_to_2500_nm": 37}, "ground_state": {"method": "r²SCAN", "program": "dft", "energy_above_hull_meV_per_atom": 31, "magnetic_order": "none"}, "notes_on_the_results": {"notes": ["The free electrons' plasma energy is 3.36 eV (3.8 along a, 2.2 along b and 3.8 along c). The plasmon is given for light polarised along a, where the crystal conducts best. With the transitions between bands, the lowest plasmon lies at 6.39 eV, where that polarisation's ε₁ rises through zero and ε₂, with the free electrons' part, is 1.6. By axis, the lowest plasmons are: 6.39 eV along a, 6.93 eV (a zero at 0.54 eV is too damped) along b and 6.44 eV along c.", "For light polarised along a, the ε₂ of the transitions between bands is already over 1 at 0.3 eV, the lowest energy that is looked at, so no onset is given. A clear window, in which it stays under 1 just above the plasmon, is looked for only where the plasmon lies under 5 eV.", "At 633 nm, by axis, ε is −11 + 9.6i along a, −7.8 + 13i along b and −12 + 7.8i along c. Depending on the polarisation, it reflects 71% along a, 62% along b and 74% along c, a contrast of 13 points by the unrounded values.", "Between 0.5 and 5 eV, a small sphere of it in water absorbs with its most prominent peak at 4.87 eV, where its cross-section for each volume is 139 μm² per μm³ and ε is −2.1 + 3.0i for the polarisation that absorbs most. The sphere's plasmon needs ε₁ near −3.5 and a small ε₂.", "From 0.54 eV to 1.18 eV, ε₁ is negative for one polarisation and positive for another, and that is the widest of several such stretches. But to count as hyperbolic it has to be larger in size than ε₂ in both, and no such range is 0.05 eV wide. Within that stretch it comes nearest at 0.92 eV, where ε is −23 + 32i along a, 18 + 33i along b and −22 + 37i along c."]}, "run_times": {"this_property": ["r²SCAN single point with independent-particle optics (12 atoms, 200 k-points, 100-point k-mesh for the optics, 201 bands, k·p interpolation between the k-points): 2.9 min on 4 vCPUs (AMD EPYC)."]}}